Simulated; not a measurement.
{"formula": "LaCuOS", "space_group": "P4/nmm", "property": "each d shell's own U and V, and the gap and moments with them", "method": {"name": "linear response for U and V in r²SCAN, starting from the crystal as relaxed in r²SCAN", "program": "dft", "settings": {"element": "Cu"}, "run_in": "r²SCAN+U+V", "as_run": ["Linear response in the DFT code, in r²SCAN, gives this crystal no U. Cu has a full d shell, with every orbital at least 97% filled, and a full shell barely responds to a shift of its levels, so that a U from it would mean nothing."], "in_general": "U, the repulsion within a d shell, and V, that with the ligands' p shells, come from their occupations' response to shifted levels, self-consistently in r²SCAN, on the ground state's structure and magnetic order. A U belongs to its functional and orbitals, here the 2+ ions'. Gaps missed measured ones by 0.4 eV on average in chlorides, bromides and chalcogenides, and 1 in oxides. MnF₂'s is over 3 eV too narrow. The DFT code calculates the states, their responses and each U and V. Our own scripts take means, gaps and orbitals' shares from its outputs, and the middle of any V that it gives only as a range."}, "structure": {"origin_choice": 2, "cell": {"a": 3.98, "c": 8.536}, "sites": [["La", "2c", 0.25, 0.25, 0.3515], ["Cu", "2a", 0.75, 0.25, 0], ["O", "2b", 0.75, 0.25, 0.5], ["S", "2c", 0.25, 0.25, 0.8419]], "relaxed_in": "r²SCAN", "starting_structure": "a measured one from the Crystallography Open Database"}, "values": {"mean_U_by_linear_response_in_r²SCAN_in_eV": null, "mean_V_to_the_ligands_by_linear_response_in_r²SCAN_in_eV": null, "band_gap_by_r²SCAN+U+V_in_eV": null, "band_gap_by_r²SCAN+U_with_its_own_U_and_no_V_in_eV": null, "largest_moment_of_an_atom_by_r²SCAN+U+V_in_μB": null}, "notes_on_the_results": {"notes": ["Linear response in the DFT code, in r²SCAN, gives this crystal no U. Cu has a full d shell, with every orbital at least 97% filled, and a full shell barely responds to a shift of its levels, so that a U from it would mean nothing."]}, "run_times": {"this_calculation": ["r²SCAN+U+V ground state (8 atoms, 16 k-points): 8 s on 4 vCPUs (Intel Xeon)."]}}